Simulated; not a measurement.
{"material": "amorphous In₀.₈Ta₀.₂O₁.₇ on AlGaAs₂", "family": "amorphous insulators on silicon, germanium and other cubic channels", "design": {"channel": "AlGaAs2", "host": "In", "guest": "Ta", "share": 0.2, "nitrogen": 0}, "what": "one cell of amorphous In₀.₈Ta₀.₂O₁.₇", "formula": "In32Ta8O68", "method": "Quenched from the melt with the learned potential PET-MAD, which also gave the vibrations, and relaxed with its cell in r²SCAN (our DFT code). The gap with vibrations is from one snapshot, so its difference from the gap at rest is noisy. A gap is at Γ. It passes over one filled level for every 20 anions, and up to as many empty ones that are spread over fewer than ten atoms. The optical permittivity is from r²SCAN in VASP.", "check_against_measurements": {"summary": "This method failed its check, against internal photoemission from one group on 12 channels and photoemission from seven groups on silicon. Between channels, a change in the insulator's conduction edge over the channel's valence edge was 0.68 eV off (root mean square), where 0.5 was allowed and predicting no change gives 0.70. A change of insulator was 0.69 eV off for electrons, against 0.64, and 0.87 for holes, against 0.92. Without silica, both were about twice as far off as predicting no change. Against internal photoemission, the conduction edges of insulators other than silica lay 0.5 eV too low on silicon, on average, and 0.5 eV too high on germanium. Barriers for holes were 0.7 eV too high on average, and Al₂O₃'s and HfO₂'s on silicon 0.9 to 2.3 eV too high. Nine of the alloy channels weren't compared, SiGe among them. The channel's gap, which the barrier for electrons subtracts, is unchecked, as are the density, the permittivity and the bonds.", "properties": {}}, "caveats": ["By our own rule, a cell is partly crystallised if its cations' strongest Bragg peak is over half a perfect crystal's. Glassy ones have 0.15 to 0.4 of it, and some lie between.", "The hybrid's gaps of these glasses can miss those of real films by about 2 eV either way. Silica's is 9.9 eV against a measured 8.9 (Afanas'ev and Stesmans, 2000)."], "quench_ps": 13.8, "partly_crystallised": false, "density_g_cm3": 6.63, "optical_permittivity_zz": 4.057, "gap_ev": {"r2scan": 2.145, "hse06": 3.144, "dielectric_dependent_pbe0": 3.845, "dielectric_dependent_pbe0_with_vibrations": 3.552}, "cations": {"In": {"anions_around": 5.344, "median_bond_angstrom": 2.145}, "Ta": {"anions_around": 5.625, "median_bond_angstrom": 1.974}}, "largest_force_left_ev_angstrom": 0.036, "structure_from_learned_potential": {"lattice_angstrom": [[11.669, 0.0, 0.0], [0.0, 11.669, 0.0], [0.0, 0.0, 11.669]], "sites_fractional": [["Ta", 0.8146, 0.0349, 0.6771], ["O", 0.9779, 0.3264, 0.0937], ["O", 0.844, 0.46, 0.2933], ["In", 0.757, 0.4885, 0.5822], ["In", 0.6534, 0.4309, 0.3247], ["Ta", 0.4956, 0.6944, 0.8128], ["O", 0.8571, 0.4592, 0.946], ["In", 0.2472, 0.7453, 0.136], ["In", 0.0386, 0.413, 0.926], ["O", 0.1629, 0.2193, 0.7219], ["In", 0.5076, 0.9232, 0.4524], ["O", 0.9691, 0.3515, 0.7747], ["O", 0.4748, 0.2815, 0.6103], ["In", 0.168, 0.1058, 0.3968], ["In", 0.5133, 0.3866, 0.7493], ["In", 0.853, 0.0506, 0.3743], ["Ta", 0.4807, 0.1468, 0.3021], ["O", 0.737, 0.3347, 0.459], ["In", 0.5089, 0.6384, 0.518], ["O", 0.5471, 0.1286, 0.1518], ["O", 0.8833, 0.2136, 0.3063], ["O", 0.4941, 0.6147, 0.9502], ["O", 0.0097, 0.0301, 0.0346], ["In", 0.7782, 0.7629, 0.4946], ["O", 0.3788, 0.1354, 0.7963], ["O", 0.4927, 0.9684, 0.2821], ["In", 0.7377, 0.0239, 0.9564], ["O", 0.6478, 0.7355, 0.8153], ["O", 0.1855, 0.3309, 0.0005], ["O", 0.612, 0.3111, 0.8821], ["O", 0.2099, 0.0198, 0.5545], ["O", 0.8021, 0.8777, 0.0271], ["O", 0.3249, 0.1251, 0.306], ["O", 0.3739, 0.7269, 0.2881], ["In", 0.496, 0.685, 0.1412], ["O", 0.3293, 0.5793, 0.1058], ["O", 0.9686, 0.7574, 0.8655], ["O", 0.2713, 0.3845, 0.2661], ["O", 0.1585, 0.6707, 0.2804], ["In", 0.8357, 0.4348, 0.1178], ["O", 0.6899, 0.3549, 0.1615], ["O", 0.2383, 0.2458, 0.4913], ["O", 0.7768, 0.8841, 0.3586], ["Ta", 0.9179, 0.3499, 0.3981], ["In", 0.5085, 0.0161, 0.7751], ["O", 0.0186, 0.9835, 0.407], ["O", 0.8203, 0.6488, 0.6364], ["Ta", 0.2695, 0.681, 0.4054], ["O", 0.783, 0.1883, 0.9997], ["In", 0.4585, 0.9787, 0.0915], ["O", 0.3039, 0.6703, 0.8219], ["O", 0.3786, 0.7724, 0.5132], ["In", 0.7861, 0.3209, 0.8442], ["O", 0.9223, 0.462, 0.5233], ["O", 0.5639, 0.0137, 0.9463], ["In", 0.4164, 0.4346, 0.1933], ["O", 0.6923, 0.3699, 0.6896], ["O", 0.6483, 0.7738, 0.1758], ["O", 0.3562, 0.3921, 0.8291], ["O", 0.4331, 0.0054, 0.6012], ["O", 0.0991, 0.1525, 0.2276], ["O", 0.5514, 0.5397, 0.2229], ["In", 0.5963, 0.2631, 0.0477], ["O", 0.5061, 0.5787, 0.6942], ["O", 0.6581, 0.5652, 0.456], ["O", 0.0626, 0.3761, 0.3418], ["O", 0.6531, 0.0878, 0.6974], ["O", 0.5085, 0.3087, 0.3123], ["In", 0.8186, 0.7617, 0.7756], ["In", 0.1381, 0.3224, 0.1778], ["In", 0.3252, 0.2379, 0.9315], ["In", 0.0135, 0.6121, 0.5488], ["O", 0.1489, 0.7877, 0.9868], ["O", 0.988, 0.0536, 0.6714], ["In", 0.9843, 0.8523, 0.016], ["Ta", 0.0126, 0.2203, 0.682], ["O", 0.4288, 0.3292, 0.0519], ["In", 0.3153, 0.521, 0.9401], ["O", 0.1587, 0.8428, 0.7257], ["In", 0.0591, 0.9143, 0.5812], ["O", 0.8688, 0.8805, 0.6141], ["O", 0.8547, 0.1752, 0.7584], ["O", 0.8012, 0.0256, 0.1962], ["In", 0.309, 0.8791, 0.6398], ["Ta", 0.7785, 0.8581, 0.1934], ["O", 0.3754, 0.547, 0.4361], ["In", 0.915, 0.1559, 0.1293], ["O", 0.3181, 0.0825, 0.0358], ["O", 0.9361, 0.7169, 0.4314], ["O", 0.7838, 0.0944, 0.5268], ["O", 0.0709, 0.625, 0.711], ["O", 0.5646, 0.1081, 0.4359], ["O", 0.7858, 0.9401, 0.8083], ["O", 0.1571, 0.7908, 0.4791], ["In", 0.6369, 0.2187, 0.5612], ["O", 0.1714, 0.5612, 0.4877], ["O", 0.4398, 0.8461, 0.771], ["O", 0.1647, 0.8921, 0.2106], ["In", 0.2395, 0.4093, 0.4371], ["In", 0.1717, 0.0353, 0.1122], ["In", 0.3225, 0.1687, 0.6288], ["O", 0.607, 0.7951, 0.5226], ["O", 0.1336, 0.56, 0.9254], ["O", 0.9861, 0.2473, 0.5267], ["Ta", 0.139, 0.7051, 0.8288], ["O", 0.9254, 0.7856, 0.1848], ["O", 0.4023, 0.8167, 0.0648], ["In", 0.046, 0.8108, 0.3236]]}, "structure_after_r2scan": {"lattice_angstrom": [[11.844, -0.084, -0.365], [-0.084, 11.51, 0.245], [-0.365, 0.245, 11.426]], "sites_fractional": [["Ta", 0.8035, 0.0246, 0.6754], ["O", 0.9753, 0.34, 0.0821], ["O", 0.8436, 0.4621, 0.2748], ["In", 0.7698, 0.4776, 0.588], ["In", 0.6645, 0.4505, 0.3093], ["Ta", 0.4855, 0.6813, 0.7744], ["O", 0.8485, 0.467, 0.9188], ["In", 0.2648, 0.7566, 0.1504], ["In", 0.0294, 0.435, 0.9005], ["O", 0.1484, 0.2068, 0.7525], ["In", 0.5035, 0.9192, 0.4328], ["O", 0.9547, 0.347, 0.7588], ["O", 0.4742, 0.2747, 0.5912], ["In", 0.1577, 0.1114, 0.4008], ["In", 0.5067, 0.3793, 0.733], ["In", 0.8456, 0.044, 0.3662], ["Ta", 0.4711, 0.1617, 0.2907], ["O", 0.7416, 0.3387, 0.4472], ["In", 0.5251, 0.6349, 0.4729], ["O", 0.5246, 0.165, 0.1328], ["O", 0.8803, 0.2125, 0.2974], ["O", 0.4948, 0.6071, 0.9269], ["O", 0.0214, 0.0354, 0.0334], ["In", 0.7822, 0.7499, 0.4984], ["O", 0.3788, 0.1172, 0.7794], ["O", 0.4946, 0.9896, 0.2612], ["In", 0.7431, 0.0263, 0.9638], ["O", 0.6345, 0.7292, 0.7832], ["O", 0.1751, 0.329, 0.9778], ["O", 0.6056, 0.3089, 0.8775], ["O", 0.1981, 0.0224, 0.5698], ["O", 0.82, 0.8708, 0.0198], ["O", 0.3193, 0.1282, 0.3139], ["O", 0.4046, 0.7647, 0.3808], ["In", 0.5159, 0.6767, 0.1006], ["O", 0.3459, 0.6029, 0.1158], ["O", 0.9678, 0.7507, 0.8743], ["O", 0.2618, 0.3797, 0.274], ["O", 0.1907, 0.6778, 0.3036], ["In", 0.8314, 0.4404, 0.0948], ["O", 0.6647, 0.4247, 0.1253], ["O", 0.2206, 0.2485, 0.5023], ["O", 0.7883, 0.8655, 0.3508], ["Ta", 0.9166, 0.3504, 0.3919], ["In", 0.5143, 0.0031, 0.7672], ["O", 0.0167, 0.9848, 0.401], ["O", 0.8359, 0.6354, 0.6508], ["Ta", 0.2815, 0.6813, 0.455], ["O", 0.7981, 0.1918, 0.9955], ["In", 0.4615, 0.9962, 0.0748], ["O", 0.2931, 0.6534, 0.832], ["O", 0.3725, 0.7101, 0.6062], ["In", 0.7799, 0.3092, 0.8428], ["O", 0.926, 0.467, 0.513], ["O", 0.5731, 0.0032, 0.9439], ["In", 0.4035, 0.4683, 0.2423], ["O", 0.6899, 0.3523, 0.6789], ["O", 0.6763, 0.7423, 0.1509], ["O", 0.3611, 0.3799, 0.8288], ["O", 0.4283, 0.9861, 0.5814], ["O", 0.0999, 0.1658, 0.2228], ["O", 0.5411, 0.5796, 0.2693], ["In", 0.5498, 0.3191, 0.0381], ["O", 0.5188, 0.5553, 0.6696], ["O", 0.6917, 0.5801, 0.4531], ["O", 0.0557, 0.3852, 0.3356], ["O", 0.6476, 0.0858, 0.6862], ["O", 0.5163, 0.3232, 0.3101], ["In", 0.8101, 0.7536, 0.7864], ["In", 0.138, 0.341, 0.1576], ["In", 0.2826, 0.2222, 0.884], ["In", 0.0172, 0.6018, 0.5886], ["O", 0.161, 0.7938, 0.9919], ["O", 0.9768, 0.0402, 0.6736], ["In", 0.9989, 0.8576, 0.0152], ["Ta", 0.004, 0.2093, 0.688], ["O", 0.4011, 0.3856, 0.0777], ["In", 0.3159, 0.5009, 0.9562], ["O", 0.1427, 0.8146, 0.7222], ["In", 0.0429, 0.9038, 0.5817], ["O", 0.8512, 0.871, 0.6241], ["O", 0.8532, 0.1629, 0.7595], ["O", 0.8061, 0.0131, 0.1814], ["In", 0.2976, 0.874, 0.6457], ["Ta", 0.7975, 0.838, 0.185], ["O", 0.3694, 0.5338, 0.4288], ["In", 0.929, 0.1584, 0.1259], ["O", 0.3106, 0.0887, 0.0189], ["O", 0.9711, 0.7471, 0.4795], ["O", 0.7758, 0.0853, 0.5161], ["O", 0.0644, 0.5748, 0.7616], ["O", 0.5584, 0.1104, 0.4259], ["O", 0.7647, 0.9331, 0.8109], ["O", 0.188, 0.8101, 0.49], ["In", 0.6371, 0.2209, 0.5471], ["O", 0.1736, 0.5611, 0.5234], ["O", 0.4308, 0.8416, 0.7828], ["O", 0.1759, 0.8976, 0.2158], ["In", 0.215, 0.4147, 0.439], ["In", 0.183, 0.051, 0.1216], ["In", 0.3389, 0.1526, 0.6032], ["O", 0.6107, 0.7943, 0.5106], ["O", 0.1375, 0.5602, 0.9755], ["O", 0.9819, 0.2436, 0.5258], ["Ta", 0.1421, 0.695, 0.8525], ["O", 0.9463, 0.7753, 0.1921], ["O", 0.4161, 0.8248, 0.0879], ["In", 0.0671, 0.8103, 0.3332]]}, "run_times": ["r²SCAN and HSE06 on the channel's crystal in our DFT code (8 atoms): 41 s on 16 vCPUs (AMD EPYC).", "melt, quench and vibrations of the glass with PET-MAD, 6 runs (108 atoms): 2,632 to 2,988 s each on 4 vCPUs (AMD EPYC).", "r²SCAN relaxation of the glass in our DFT code, 6 runs (108 atoms): 119 to 1,068 s each on 16 vCPUs (AMD EPYC, Intel Xeon).", "levels of the glass in our DFT code, once with HSE06 and twice with dielectric-dependent PBE0, 6 runs (108 atoms): 270 to 510 s each on 16 vCPUs (AMD EPYC, Intel Xeon).", "melt and quench of the insulator on the channel with PET-MAD, 10 runs (235 atoms): 576 to 1,310 s each on 16 vCPUs (AMD EPYC, Intel Xeon).", "r²SCAN relaxation of the stack in our DFT code, 10 runs (235 atoms): 218 to 436 s each on 16 vCPUs (AMD EPYC, Intel Xeon)."]}